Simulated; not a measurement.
{"material": "perovskite BaZrO₃ with 1 Bi for Ba and 1 Li for Ba in 8 formula units, in the lowest arrangement found, stress-free", "wanted": "its permittivity, soft modes and gap, as a capacitor's dielectric", "series": ["perovskite BaMO₃ with 1 Bi for Ba and 1 Li for Ba in 8 formula units, in the lowest arrangement found, stress-free: M changes", "perovskite BaZrO₃ with 1 M for Ba and 1 Li for Ba in 8 formula units, in the lowest arrangement found, stress-free: M changes", "perovskite BaZrO₃ with 1 Bi for Ba and 1 M for Ba in 8 formula units, in the lowest arrangement found, stress-free: M changes", "perovskite BaZrO₃ with 1 Bi for Ba in 8 formula units, made neutral, in the lowest arrangement found, stress-free: what makes it neutral changes", "perovskite AZrO₃ with 1 Bi for A and 1 Li for A in 8 formula units, in the lowest arrangement found, stress-free: A changes"], "method": "Plane-wave PAW DFT in VASP 6.6.1 (a patched build, r10), at 0 K and without spin, in a neutral periodic cell, Ba₆BiLiZr₈O₂₄. It has a cutoff of 600 eV, mostly the GW potentials, a correction for Pulay stress, and 8 k-points, moved a quarter of a step off Γ. The learned potential PET-MAD relaxed all 3 distinct arrangements of the added and missing atoms. It then searched for distortions from 40 shaken starts, and PBEsol relaxed its lowest 3 minima and went on from the lowest. Each functional relaxed the atoms and the lattice itself, and went on downhill wherever a vibration at Γ was unstable, alone or with a strain, whose stiffness was taken from the learned potential. So only distortions with this cell's period were tried. Force constants are by central differences: along all 117 directions in PBEsol, and along the soft and polar ones (25 in r²SCAN+rVV10 and 26 in the LDA) in the others, with PBEsol's between the rest. Optical permittivities and Born charges are by perturbation theory, which VASP doesn't have for meta-GGAs. So each permittivity that is labelled r²SCAN+rVV10 has that functional's structure and forces, but PBEsol's optical part and Born charges on that structure. For fields of 1 MV/cm, the atoms are relaxed at fixed strain under the field's forces on their zero-field Born charges, with the symmetry that the field leaves. Gaps are on a finer mesh through Γ. A hybrid's is for the r²SCAN+rVV10 structure, as PBEsol's gap there plus the hybrid's change from it on a coarse mesh. The dielectric-dependent hybrid is PBE0 with its share of exact exchange set to 1 over PBEsol's mean optical permittivity there.", "definitions": "Permittivities are relative and at fixed strain, for one domain with classical ions at 0 K, and have no part from moving walls, hopping defects or carriers. a, b and c are the conventional axes of the ideal perovskite structure, as this cell deforms them. Where it shears them, values along a, b and c are along the three perpendicular directions that lie nearest to them. A mean is a third of the trace. A numerical range is for every force constant being 0.1 eV/Å² stiffer or softer, and a permittivity is given as over a value where a direction that carries a dipole is too flat to resolve. The permittivity between two fields is the change in electric displacement over the change in field, each applied to the relaxed cell. An axis's soft mode is the lowest transverse vibration that gives at least a tenth of the ions' permittivity along it, or else the one that gives most. Where several give about a tenth, a slight change in the forces can change which that is. A negative frequency is an imaginary one. A polar distortion is one that allows a polarisation which the ions on their ideal sites wouldn't, and may be only a dopant's off-centring. Shifts are from the nearest ideal sites, less the anions' mean shift. Their polarisation has no part from the electrons, and includes that of the atoms that move around a dopant or vacancy, which isn't ferroelectricity. Space groups hold within 0.012 Å, and coordinations are Hoppe's effective ones. A cell's framework is the bonds of the cations on Zr's sites, up to 1.3 times each one's mean length. The cell counts as its phase while it keeps most of the ideal framework's bonds, gains few others, and keeps roughly its shape, so it may be tilted, distorted, or rebuilt around a dopant.", "known_errors": ["Against measurements, where the first method is judged by marks that were set beforehand. In these checks alone, a cell with any polar distortion counts as having a 1/ε of 0, since none of the measured crystals is ferroelectric.", "1/ε of zirconates, hafnates, scandates and like perovskites at room temperature, in r²SCAN+rVV10, PBEsol and the LDA: 22 values are off by a mean 10%, 13% and 11%, or with signs −2.5%, −8% and −2.3% (mark 20%). That passes.", "1/ε between undoped oxides or their axes, in r²SCAN+rVV10, PBEsol and the LDA: 20 changes are off by 23%, 24% and 26% of their mean size (mark 50%); the sign is right in 20, 20 and 20 of 20 (mark 80%). That passes. Scored again afterwards, with each polar cell's own permittivity: 20 changes are off by 24%, 26% and 26% of their mean size; the sign is right in 20, 19 and 20 of 20.", "1/ε with doping or alloying, in rutile, perovskites and MgO, where Al in rutile has only a sign, in r²SCAN+rVV10, PBEsol and the LDA: 7 changes are off by 132%, 122% and 136% of their mean size (mark 50%); the sign is right in 8, 5 and 7 of 10 (mark 80%). That misses. Scored again afterwards, with each polar cell's own permittivity: 7 changes are off by 62%, 72% and 63% of their mean size; the sign is right in 8, 6 and 7 of 10.", "The permittivity in a field has no check against measurements for such oxides.", "Undoped oxides' soft modes at room temperature, in r²SCAN+rVV10, PBEsol and the LDA: 11 values are off by a mean 17%, 27% and 15%, or with signs −14%, −27% and −9% (mark 15%). That misses.", "Undoped oxides' lattice constants at room temperature, in r²SCAN+rVV10, PBEsol and the LDA: 12 values are off by a mean 0.2%, 0.3% and 1.2%, or with signs −0.2%, −0.3% and −1.2% (mark 0.5%). That passes.", "Undoped oxides' optical permittivity, which for the first method is PBEsol's on its structure, in r²SCAN+rVV10, PBEsol and the LDA: 7 values are off by a mean 15%, 16% and 15%, or with signs 15%, 16% and 15% (mark 10%). That misses.", "Undoped oxides' gaps, mostly optical ones, in HSE06, the dielectric-dependent hybrid, r²SCAN+rVV10, PBEsol and the LDA: 18 values are off by a mean 8%, 6%, 29%, 42% and 40%, or with signs −2.6%, 3.0%, −29%, −42% and −40% (mark 10%); 11 changes are off by 38%, 20%, 38%, 48% and 43% of their mean size (mark 50%); the sign is right in 10, 11, 10, 9 and 10 of 11 (mark 80%). That passes.", "A ferroelectric cell's permittivity is that of one frozen domain. So a dopant or strain that makes it more polar can lower it here, and yet raise it at room temperature, by bringing the Curie point nearer. No such permittivity has a check against measurements.", "A finer k-mesh moved a soft mode's force constant by up to 0.1 eV/Å² in rutile, anatase and SrTiO₃, which is about 3% of a permittivity of 100, and 30% of one of 1,000. Equivalent axes can differ by as much. Four cases were repeated whole on finer meshes, which moved their gaps by under 1%.", "In the first 63 repeats in Quantum ESPRESSO, with other potentials, PBEsol's 1/ε differed by a median 3%. Soft crystals differed more: KTaO₃'s permittivity was about 330 here and 2,500 there, and BaO's 109 and 75.", "A doped cell is one arrangement, and not an average over them. So the arrangement, and the cell's shape, can decide the sign of a change, and of a trend with the share.", "The learned potential slightly favours polar forms. Of the first 135 cells that were searched again from another seed, two ended lower, by 1 and 4 meV per formula unit. "], "doubts": ["Some of these results are doubtful; see the notes after them."], "static_permittivity_along_a_b_c": {"r²SCAN+rVV10": [34.2, 34.2, 31.2], "PBEsol": [39.7, 39.7, 35.0]}, "mean_static_permittivity": {"r²SCAN+rVV10": 33.2, "PBEsol": 38.1}, "optical_permittivity_along_a_b_c": {"PBEsol on the r²SCAN+rVV10 structure": [4.92, 4.92, 4.88], "PBEsol": [4.92, 4.92, 4.88]}, "along b (the most polarisable axis in PBEsol)": {"static_permittivity's_numerical_range": {"r²SCAN+rVV10": [33.2, 35.3], "PBEsol": [38.2, 41.8]}, "permittivity_between_fields_of_±1_MV_per_cm": {"r²SCAN+rVV10": 34.2, "PBEsol": 40.1}, "polarisation_gained_in_each_field_uC_per_cm2": {"r²SCAN+rVV10": [2.94, 2.94], "PBEsol": [3.46, 3.46]}, "energy_stored_in_each_field_J_per_cm3": {"r²SCAN+rVV10": [1.47, 1.47], "PBEsol": [1.74, 1.74]}}, "soft_mode_along_a_b_c_per_cm": {"r²SCAN+rVV10": [122, 122, 216], "PBEsol": [108, 108, 76]}, "its_share_of_the_ions'_permittivity": {"r²SCAN+rVV10": [0.13, 0.13, 0.24], "PBEsol": [0.11, 0.11, 0.13]}, "the_cell's_lowest_and_highest_optical_vibration_per_cm": {"PBEsol": [38, 790]}, "gap_eV": {"r²SCAN+rVV10": 3.91, "PBEsol": 3.38, "HSE06": 4.92, "dielectric-dependent hybrid": 5.26}, "dielectric-dependent_hybrid's_share_of_exact_exchange": 0.204, "space_group": {"r²SCAN+rVV10": "P4mm, with a polar distortion", "PBEsol": "P4mm, with a polar distortion", "LDA": "P4mm, with a polar distortion"}, "a_b_c_A": {"r²SCAN+rVV10": [4.18, 4.18, 4.185], "PBEsol": [4.167, 4.167, 4.175]}, "angles_deg": {"r²SCAN+rVV10": [90.0, 90.0, 90.0], "PBEsol": [90.0, 90.0, 90.0]}, "volume_per_formula_unit_A3": {"r²SCAN+rVV10": 73.13, "PBEsol": 72.49}, "mean_polar_shift_of_Zr_along_a_b_c_A": {"r²SCAN+rVV10": [0.0, 0.0, 0.101], "PBEsol": [0.0, 0.0, 0.106]}, "polarisation_of_the_ions'_shifts_by_formal_charges_uC_per_cm2": {"r²SCAN+rVV10": 21.9, "PBEsol": 22.8}, "mean_angle_at_the_anions_that_join_octahedra_deg": {"r²SCAN+rVV10": 168.2, "PBEsol": 167.6}, "what_explains_them_in_r²SCAN+rVV10": {"by_element": {"Ba": {"mean_bond_A": 2.919, "shortest_bond_A": 2.741, "coordination": 11.2, "largest_shift_A": 0.2, "mean_PBEsol_born_charge_along_a_b_c_e": [2.8, 2.8, 2.61]}, "Bi": {"mean_bond_A": 2.263, "shortest_bond_A": 2.261, "coordination": 4.0, "largest_shift_A": 0.69, "mean_PBEsol_born_charge_along_a_b_c_e": [4.24, 4.24, 2.97]}, "Li": {"mean_bond_A": 2.132, "shortest_bond_A": 2.132, "coordination": 4.0, "largest_shift_A": 1.27, "mean_PBEsol_born_charge_along_a_b_c_e": [1.18, 1.18, 0.99]}, "Zr": {"mean_bond_A": 2.097, "shortest_bond_A": 2.025, "coordination": 5.9, "largest_shift_A": 0.13, "mean_PBEsol_born_charge_along_a_b_c_e": [5.85, 5.85, 6.04]}, "O": {"largest_shift_A": 0.26, "mean_PBEsol_born_charge_along_a_b_c_e": [-2.87, -2.87, -2.83]}}, "framework's_bonds": {"ideal": 48, "lost": 0, "new": 0}, "valence_edge": {"over_the_mean_potential_at_the_oxygen_cores_eV": 121.88, "elements'_shares": {"O": 0.99}}, "conduction_edge": {"over_the_mean_potential_at_the_oxygen_cores_eV": 125.78, "elements'_shares": {"Zr": 0.86, "O": 0.08, "Ba": 0.05}}}, "changes": {"from": "perovskite BaZrO₃, stress-free", "1000 over the mean static permittivity": {"r²SCAN+rVV10": 9.5, "PBEsol": 8.2, "methods_agree_on_the_sign": "yes"}, "the permittivity between fields of ±1 MV/cm along the most polarisable axis": {"r²SCAN+rVV10": -14.2, "PBEsol": -16.1, "methods_agree_on_the_sign": "yes"}, "the gap, in eV": {"PBEsol": 0.13, "dielectric-dependent hybrid": 0.19, "methods_agree_on_the_sign": "yes"}}, "r²SCAN+rVV10_structure": {"cell_A": [[8.361, 0.0, 0.0], [0.0, 8.361, 0.0], [0.0, 0.0, 8.37]], "fractional_positions": {"Ba": "0.0000 0.0000 0.0140; 0.0000 0.5000 0.0095; 0.0000 0.5000 0.4962; 0.5000 0.0000 0.0095; 0.5000 0.0000 0.4962; 0.5000 0.5000 0.4976", "Bi": "0.0000 0.0000 0.5724", "Li": "0.5000 0.5000 0.1408", "Zr": "0.2502 0.2502 0.2501; 0.2559 0.2559 0.7532; 0.2502 0.7498 0.2501; 0.2559 0.7441 0.7532; 0.7498 0.2502 0.2501; 0.7441 0.2559 0.7532; 0.7498 0.7498 0.2501; 0.7441 0.7441 0.7532", "O": "0.2313 0.2313 0.9926; 0.0000 0.2642 0.2496; 0.2642 0.0000 0.2496; 0.2641 0.2641 0.4962; 0.0000 0.2276 0.7183; 0.2276 0.0000 0.7183; 0.2313 0.7687 0.9926; 0.0000 0.7358 0.2496; 0.2618 0.5000 0.2317; 0.2641 0.7359 0.4962; 0.0000 0.7724 0.7183; 0.2280 0.5000 0.7493; 0.7687 0.2313 0.9926; 0.5000 0.2618 0.2317; 0.7358 0.0000 0.2496; 0.7359 0.2641 0.4962; 0.5000 0.2280 0.7493; 0.7724 0.0000 0.7183; 0.7687 0.7687 0.9926; 0.5000 0.7382 0.2317; 0.7382 0.5000 0.2317; 0.7359 0.7359 0.4962; 0.5000 0.7720 0.7493; 0.7720 0.5000 0.7493"}}, "notes_on_the_results": {"doubts": ["In r²SCAN+rVV10, PBEsol and the LDA the cell is polar, so its permittivity may be a frozen ferroelectric's, and far from that at room temperature."]}, "run_times": ["a search with the learned potential PET-MAD (40 atoms): 276 s on 16 vCPUs (AMD EPYC).", "PBEsol relaxation in VASP, 4 runs (40 atoms): 420 to 809 s each on 32 vCPUs (AMD EPYC, Intel Xeon).", "PBEsol forces on displaced atoms in VASP, 3 runs (40 atoms): 1,037 to 1,790 s each on 32 vCPUs (AMD EPYC, Intel Xeon).", "r²SCAN+rVV10 relaxation in VASP (40 atoms): 1,795 s on 32 vCPUs (AMD EPYC).", "PBEsol permittivity and Born charges by perturbation theory in VASP, 2 runs (40 atoms): 3,338 to 3,647 s each on 32 vCPUs (Intel Xeon).", "r²SCAN+rVV10 forces on displaced atoms in VASP, 3 runs (40 atoms): 1,441 to 1,583 s each on 32 vCPUs (AMD EPYC, Intel Xeon).", "r²SCAN+rVV10 relaxation under constant forces in VASP, 2 runs (40 atoms): 993 to 2,232 s each on 32 vCPUs (AMD EPYC).", "r²SCAN+rVV10 levels on a fine mesh in VASP (40 atoms): 1,108 s on 32 vCPUs (AMD EPYC).", "PBEsol relaxation under constant forces in VASP (40 atoms): 1,062 s on 32 vCPUs (AMD EPYC).", "PBEsol levels on a fine mesh in VASP, 2 runs (40 atoms): 664 to 669 s each on 32 vCPUs (AMD EPYC).", "LDA relaxation in VASP (40 atoms): 384 s on 32 vCPUs (Intel Xeon).", "LDA forces on displaced atoms in VASP, 2 runs (40 atoms): 377 to 1,090 s each on 32 vCPUs (AMD EPYC).", "LDA permittivity and Born charges by perturbation theory in VASP (40 atoms): 1,593 s on 32 vCPUs (AMD EPYC).", "LDA relaxation under constant forces in VASP (40 atoms): 621 s on 32 vCPUs (AMD EPYC).", "LDA levels on a fine mesh in VASP (40 atoms): 600 s on 32 vCPUs (AMD EPYC).", "HSE06 single point in VASP (40 atoms): 810 s on 32 vCPUs (Intel Xeon).", "dielectric-dependent hybrid single point in VASP (40 atoms): 1,017 s on 32 vCPUs (AMD EPYC)."]}